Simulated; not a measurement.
{"formula": "TiF3", "space_group": "Pm-3m", "property": "relaxed structure and ground state", "method": {"name": "PBEsol", "program": "VASP 6.6.1", "in_general": "The crystal is relaxed with density functional theory in VASP, a plane-wave PAW code, using PBEsol, a GGA functional, with spin. DFT starts from a learned potential's guess (PET-MAD or PET-OMat) where that lies near the starting structure, and from the starting structure too where the guess goes far. A few collinear magnetic orders are tried wherever a moment survives, and the relaxation keeps the starting symmetry unless such an order lowers it. All this is at 0 K, for perfectly ordered crystals, without zero-point energy, spin–orbit coupling, a Hubbard U or long-range dispersion forces. VASP gives the energies, forces and stresses, and our own optimiser moves the atoms and the cell, with the stress corrected for the finite cutoff.", "caveats": ["The ground state's runs didn't search the filling of the open d or f shell, so a state of lower energy, perhaps with a gap, may have been missed."]}, "values": {"volume_Å3_per_atom": 14.82, "density_g_per_cm3": 2.94, "formation_energy_eV_per_atom": -3.349, "band_gap_eV": 0.0, "magnetic_order": "ferromagnetic", "net_spin_moment_μB_per_formula_unit": 1.0, "largest_atomic_spin_moment_μB": 0.7}, "structure": {"cell": {"a": 3.899}, "sites": [["Ti", "1a", 0, 0, 0], ["F", "3d", 0.5, 0, 0]], "relaxed_in": "PBEsol", "starting_structure": "a measured one from the Crystallography Open Database", "before_relaxation": {"space_group": "R-3c", "cell": {"a": 5.434, "c": 13.642}, "sites": [["Ti", "6b", 0, 0, 0], ["F", "18e", 0.4397, 0, 0.25]]}}, "measured": ["The calculation began from the structure of COD 1540115 (Hoppe and Becker, Zeitschrift für anorganische und allgemeine Chemie 568, 126, 1989)."], "notes_on_the_results": {"notes": ["Relaxed TiF₃: space group Pm-3m, 4 atoms in the primitive cell, 14.82 Å³ per atom, 2.94 g/cm³", "The crystal began in space group R-3c with 8 atoms in the primitive cell, and ended within 0.03 Å of this higher symmetry.", "Neighbours: Ti has 6 F at 1.95 Å [TiF₆ octahedron]. F has 2 Ti at 1.95 Å (180° apart). The shortest Ti–Ti distance is 3.90 Å.", "DFT ends in this structure both from the starting structure and from a learned potential's guess.", "Formation energy: −3.349 eV per atom, from ω-Ti (space group P6/mmm; PBEsol puts this form 14 meV per atom lower than hcp Ti) and F₂ molecules.", "Magnetism: ferromagnetic, with a net moment of 1.00 μB per formula unit (μ₀M = 0.197 T). The pairs that F bridges at over 140° are Ti–F–Ti at 3.90 Å (179°). The moments within atomic spheres, whose radii are about 0.4 of each atom's shortest bond and so grow with it, are Ti 0.70 μB.", "This is the lowest state found from seven collinear starts. On the structure relaxed from parallel spins, rougher runs with fewer k-points give the states these energies in meV per Ti, by the share of Ti–Ti pairs that are opposed: parallel, 0; 1/6 at 3.90 Å, +25; 1/3 at 3.90 Å, +29; half at 3.90 Å, +36. With each relaxed and with the full k-points, the best other state of short period lies 29 meV per Ti higher. An order that turns over less often, as with two layers up and two down, or unevenly, as with one spin in four, lies closer to parallel spins, at +18.2 meV per Ti with the full k-points, but isn't counted as the best other state. The list leaves out further states, from +57 up.", "The Ti ions lie on a symmetry axis with their d level partly filled, and no run started from a Jahn–Teller distortion that alternates from ion to ion. So PBEsol could have missed a gap that needs such a distortion, or an order of the orbitals or charges.", "Band gap (PBEsol): none, so it is a metal. The density of states at the Fermi level, averaged over about 0.1 eV, is 0.50 per eV per atom. Its spin polarisation is 100%, in favour of the majority spin. It is a half-metal: the minority spin has a gap of 5.91 eV, with the Fermi level 5.59 eV above the gap's lower edge."]}, "run_times": {"this_calculation": ["VASP, PBEsol single point, 7 runs: from 19 s (8 atoms, 5×5×5 k-mesh, light settings) to 36 s (8 atoms, 128 k-points, spin-polarised, light settings) on 16 vCPUs (AMD EPYC), summing to 3.5 min.", "VASP, PBEsol single point, 4 runs (spin-polarised, light settings): from 62 s (16 atoms, 64 k-points) to 5.1 min (32 atoms, 32 k-points) on 32 vCPUs (AMD EPYC), summing to 9.4 min.", "The learned potential PET-OMat, finite-difference Hessian to precondition DFT's relaxation, 8 runs: from 8 s (8 atoms) to 11 s (32 atoms) on 4 vCPUs, summing to 77 s.", "VASP, PBEsol relaxation, 5 runs (8 atoms): from 2.0 min (6×6×6 k-mesh, 5 steps) to 3.7 min (6×6×6 k-mesh, spin-polarised, 5 steps) on 16 vCPUs (AMD EPYC), summing to 16 min.", "VASP, PBEsol relaxation, 4 runs (spin-polarised): from 9.6 min (16 atoms, 200 k-points, 3 steps) to 50 min (32 atoms, 128 k-points, 3 steps) on 32 vCPUs (AMD EPYC), summing to 1.9 h.", "VASP, PBEsol single point with band energies (4 atoms, 2,048 k-points, bands at 219 k-points, spin-polarised): 46 s on 16 vCPUs (Intel Xeon).", "Together these used 72 vCPU-hours."]}}